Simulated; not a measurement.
{"formula": "AgInS2", "space_group": "R-3m", "property": "point defect", "of": {"defect": "Sn on In's site"}, "method": {"name": "HSE06 supercell at one k-point, with the atoms held where r²SCAN left them after a search in PBEsol, and corrected for its size", "program": "VASP 6.6.1, with our DFT code for the band gap and the permittivities, and pydefect 0.10.1 for the correction", "known_error": "Twenty donors' levels were 0.13 eV from measured ones on average, but the eight deeper than 0.1 eV were 0.3 off and the worst 1.2."}, "notes": ["Charges from +1 to −1 were calculated, in a supercell of 48 atoms whose images lie 10.2 Å apart. There, at one mean-value k-point, away from Γ, VASP relaxed eight defect structures with PBEsol, and then, with r²SCAN, the best at each charge that the defect held. A relaxation stops, often at its first step in the second functional, once it is predicted to gain under 4 meV more in the first or 8 meV in the second, and that gain is counted. One that runs out of steps may have up to 50 meV left. The size correction (after Kumagai and Oba) uses a static permittivity of 17 to 28 by axis. Across a direct gap of only 0.43 eV that permittivity may be too large, and so the correction too small.", "Only the nearest neighbours are listed, so longer bonds may be left out.", "The remaining notes are on the crystal's structure and ground state.", "The measured crystal that matches it was made under high pressure, and may be only metastable at normal pressure.", "A real form can lie above another if it is made at high pressure or temperature. DFT can also misrank two forms, as r²SCAN puts rutile above anatase, and hcp Co above bcc.", "r²SCAN puts Cu's and Ag's filled d levels too high, so such a compound's gap is typically 0.6 to 1.1 eV too narrow, and can close."], "caution": "Some of these results are doubtful; see the notes after them.", "structure": {"cell": {"a": 3.787, "c": 19.266}, "sites": [["Ag", "3a", 0, 0, 0], ["In", "3b", 0, 0, 0.5], ["S", "6c", 0, 0, 0.2442]], "relaxed_in": "r²SCAN", "starting_structure": "a calculated one from the Materials Project"}, "values": {"host_band_gap_eV": 0.91, "stable_charges": [1, 0], "further_charges_may_be_stable": true, "transition_levels": [{"charges": "+1/0", "above_valence_band_eV": null, "below_conduction_band_eV": null}]}, "ground_state": {"method": "r²SCAN", "program": "our DFT code", "energy_above_hull_meV_per_atom": 44, "magnetic_order": "none"}, "notes_on_the_results": {"notes": ["VASP then ran HSE06 on three of the defect's structures and on the perfect cell, with the atoms held. Those are the states that were stable in r²SCAN or might become so, and the hybrid hasn't tested any other charge. The valence-band top is the perfect cell's highest level, moved by r²SCAN's step from its k-point to the true top, and the gap of 0.9 eV is HSE06's by our DFT code.", "As the Fermi level rises through the gap, the defect's charge goes from +1 to 0. (+1/0) isn't settled: at a charge of 0, not every starting structure settled in the search for a distortion that traps its electron. It isn't known whether the defect can turn negative.", "Counting from the valence-band top, the study from r²SCAN's energies, in the same gap, has (+1/0) not settled.", "At a charge of +1, it has 6 S at 2.60 Å, where In had 6 S at 2.65 Å.", "These further numbers aren't settled. By HSE06's own states, at +1, 0 and −1, (+1/0) lies 0.16 eV inside the conduction band. The energy of so spread an electron depends on the cell. At its one k-point, the perfect crystal's lowest empty level lies 0.63 eV above the conduction-band bottom, and the electron gains up to 0.14 eV by exchange with itself.", "The remaining notes are on the crystal's structure and ground state.", "The crystal lies 44 meV per atom above another structure of this formula, a measured one (COD 1509402) in space group I-42d."]}, "run_times": {"this_property": ["Our DFT code, r²SCAN single point (4 atoms, 108 k-points): 2 s on 4 vCPUs (AMD EPYC).", "Our DFT code, HSE06 single point with band energies (4 atoms, 196 k-points, bands at 2 k-points): 20 s on 16 vCPUs (AMD EPYC).", "Our DFT code, HSE06 single point (4 atoms, 196 k-points): 10 s on 16 vCPUs (AMD EPYC).", "Our DFT code, r²SCAN single point with band energies (4 atoms, 256 k-points, bands at 4 k-points): 3 s on 4 vCPUs (AMD EPYC).", "Our DFT code, r²SCAN DFPT Γ-point phonons, permittivity and Born charges with their ground state (4 atoms, 500 k-points, 2,916-point k-mesh for the density and further k-points of its own for the field's response): 32 s on 16 vCPUs (AMD EPYC).", "pydefect, finite-size charge corrections, 10 runs: 2 to 3 s each on 4 vCPUs, summing to 22 s.", "Its runs, timed or not, include those on the perfect crystal, and the semilocal search for the defect's structures."]}}